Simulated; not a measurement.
{"formula": "BaP3", "space_group": "C2/m", "property": "Raman spectrum", "method": {"name": "harmonic modes at Γ, from force constants by displacements in r²SCAN+rVV10, and Born charges and Raman tensors by perturbation theory in r²SCAN, with Placzek's formula for a powder's areas at 532 nm and 300 K, off resonance", "program": "The DFT code, with our own scripts for the modes, their symmetries and their areas", "known_error": "In our tests on 40 insulators, half of 110 measured Raman lines were met within 1.4%, and nine in ten within 7%; the line of largest area was the one that is measured strongest in 8 of 10 crystals (whose spectra we took from memory), and no efficiency was set against a measured one."}, "notes": ["Strongest means of largest area. Widths aren't calculated, and a narrow line may stand taller.", "Only a few kinds of bond are examined in naming a mode's motion, so it may also stretch others."], "caution": "Some of these results are doubtful; see the notes after them.", "structure": {"cell": {"a": 11.673, "b": 7.664, "c": 4.764, "beta": 112.63}, "sites": [["Ba", "4i", 0.1729, 0, 0.3139], ["P", "4i", 0.4079, 0, 0.0194], ["P", "8j", 0.0839, 0.2669, 0.7095]], "relaxed_in": "r²SCAN+rVV10", "starting_structure": "a calculated one from the Materials Project"}, "values": {"lines_allowed_by_symmetry": 12, "strongest_line_cm-1": 422, "strongest_line_percent_of_area": 48, "strongest_line_efficiency_1e-9_per_cm_per_sr": 7900, "total_efficiency_1e-9_per_cm_per_sr": 16000, "lines": [{"frequency_cm-1": 68, "symmetry": "Bg", "area_percent_of_strongest": 2, "kinetic_energy_and_motion": "Ba 59%, P 41%"}, {"frequency_cm-1": 80, "symmetry": "Ag", "area_percent_of_strongest": 2, "kinetic_energy_and_motion": "Ba 99%"}, {"frequency_cm-1": 91, "symmetry": "Ag", "area_percent_of_strongest": 3, "kinetic_energy_and_motion": "Ba 96%"}, {"frequency_cm-1": 105, "symmetry": "Bg", "area_percent_of_strongest": 3, "kinetic_energy_and_motion": "P 62%, Ba 38%"}, {"frequency_cm-1": 175, "symmetry": "Bg", "area_percent_of_strongest": 13, "kinetic_energy_and_motion": "P 100%"}, {"frequency_cm-1": 208, "symmetry": "Ag", "area_percent_of_strongest": 21, "kinetic_energy_and_motion": "P 96%"}, {"frequency_cm-1": 243, "symmetry": "Bg", "area_percent_of_strongest": 10, "kinetic_energy_and_motion": "P 97%"}, {"frequency_cm-1": 255, "symmetry": "Ag", "area_percent_of_strongest": 8, "kinetic_energy_and_motion": "P 100%"}, {"frequency_cm-1": 364, "symmetry": "Ag", "area_percent_of_strongest": 37, "kinetic_energy_and_motion": "P 100%; stretches P–P"}, {"frequency_cm-1": 422, "symmetry": "Ag", "area_percent_of_strongest": 100, "kinetic_energy_and_motion": "P 100%; stretches P–P"}, {"frequency_cm-1": 440, "symmetry": "Ag", "area_percent_of_strongest": 6, "kinetic_energy_and_motion": "P 100%; stretches P–P"}, {"frequency_cm-1": 450, "symmetry": "Bg", "area_percent_of_strongest": "<1", "kinetic_energy_and_motion": "P 100%; stretches P–P"}], "optical_modes_by_where_symmetry_allows_them": {"Raman": "7Ag + 5Bg", "infrared": "4Au + 5Bu"}, "mean_electronic_permittivity": 8.84}, "ground_state": {"method": "r²SCAN+rVV10", "program": "dft", "energy_above_hull_meV_per_atom": 0, "magnetic_order": "none"}, "notes_on_the_results": {"notes": ["In the vibration at 422 cm⁻¹, with the largest move of an atom taken as 0.1 Å, the first-order changes of length include −0.04 to +0.20 Å for P–P (2.19 to 2.23 Å long, and changing most at 2.23) and −0.10 to +0.02 Å for Ba–P (3.21 to 3.60 Å long, and changing most at 3.53).", "For the three strongest lines, the sites with at least 15% of the kinetic energy are: P1 (88%) in the Ag line at 422 cm⁻¹; P2 (62%) and P1 (38%) in the Ag line at 364 cm⁻¹; P2 (77%) and P1 (19%) in the Ag line at 208 cm⁻¹. An element's sites are numbered in the structure's order.", "With a least direct gap of only 0.88 eV in r²SCAN+rVV10, the Raman strengths are rough, and in our test a gap of 1.2 eV gave ZnO the wrong strongest line. They grow fast as a gap narrows, so any error in the gap shows in them, and a laser of 2.33 eV that is near the real gap, or above it, gives other strengths, by resonance.", "A separate calculation of its harmonic spectrum, by frozen waves, found no imaginary mode at its own wavevectors.", "The remaining notes are on the crystal's structure and ground state.", "At its size, the gap in r²SCAN+rVV10 is typically 20 to 40% too narrow, by our tests, and can be under half the real one."]}, "run_times": {"this_property": ["r²SCAN+rVV10 finite-difference Γ-point phonons with their ground state (8 atoms, 120 k-points): 39 s on 16 vCPUs (AMD EPYC).", "r²SCAN DFPT permittivity and Born charges with their ground state (8 atoms, 120 k-points, further k-points of its own for the field's response): 22 s on 16 vCPUs (AMD EPYC).", "r²SCAN DFPT Raman tensors and χ⁽²⁾ with their ground state (8 atoms, 80 k-points, 490-point k-mesh for the density and further k-points of its own for the field's response): 4.4 min on 16 vCPUs (AMD EPYC).", "Together these used 87 vCPU-minutes."]}}